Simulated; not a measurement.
{"formula": "LiTl2CuS2", "space_group": "Ibam", "property": "one free layer's structure and bands, and the energy to peel it off the crystal", "method": {"name": "r²SCAN+rVV10, with HSE06 for the gap that is marked so", "program": "dft", "known_error": "In our tests its exfoliation energies lay within the wide scatter of measurements for three crystals and 35% under the one measurement for a fourth, the gaps of 11 monolayers were on average a fifth narrower than tunnelling spectra give on a substrate (which itself narrows them), and the ionisation energies of three dichalcogenides were within 0.15 eV of the usual values on a substrate, so that with the narrow gaps their affinities came out 0.4 to 0.6 eV too large, while wide-gap BN's ionisation energy was 1.5 eV too small. Those tests were all without HSE06."}, "notes": ["Here k is in the reciprocal vectors of the layer's cell.", "The layer's other figures leave out spin–orbit coupling.", "The layer was relaxed with about 14 Å of vacuum between its images, keeping its symmetry, and wasn't tested for distortions or unstable vibrations. Its cell is converged to about 0.3% by its stress, with any steps made between relaxations in fixed cells.", "The space group and the ground state are the bulk crystal's, as are the sizes of the errors in the later notes, though their warnings about the method hold for the layer too.", "The remaining notes are on the crystal's structure and ground state.", "r²SCAN+rVV10 puts Cu's and Ag's filled d levels too high, so such a compound's gap is typically 0.6 to 1.1 eV too narrow, and can close.", "With spin–orbit coupling a gap in r²SCAN+rVV10 is usually too narrow, so it needn't be nearer the real one than the gap without."], "caution": "Some of these results are doubtful; see the notes after them.", "values": {"exfoliation_energy_meV_per_Å2": 26.0, "exfoliation_energy_meV_per_atom": 65, "layer_band_gap_eV": 1.3, "layer_gap_is_direct": null, "layer_least_direct_gap_eV": 1.33, "layer_least_direct_gap_at": "Γ", "layer_band_gap_hse06_eV": 1.77, "layer_band_gap_with_spin_orbit_eV": 1.25, "layer_ionisation_energy_eV": 3.78, "layer_electron_affinity_eV": 2.49, "layer_magnetic_order": "none", "layer_thickness_between_outermost_nuclei_Å": 5.75, "layer_strain_when_freed_percent": {"least": -1.3, "greatest": -1.0}, "layer_spacing_in_the_crystal_Å": 8.26, "shortest_contact_between_layers_Å": 3.78}, "structure": {"free_layer": {"layer_group_in_its_standard_setting": "pmaa", "cell": {"a": 5.393, "b": 5.472, "gamma": 90.0}, "columns": ["element", "x", "y", "height_Å"], "atoms": [["Li", 0.25, 0.0, 0.0], ["Li", 0.75, 0.0, 0.0], ["Tl", 0.0, 0.7457, -2.877], ["Tl", 0.5, 0.2543, -2.877], ["Tl", 0.0, 0.2543, 2.877], ["Tl", 0.5, 0.7457, 2.877], ["Cu", 0.25, 0.5, 0.0], ["Cu", 0.75, 0.5, 0.0], ["S", 0.0, 0.2517, -1.425], ["S", 0.5, 0.7483, -1.425], ["S", 0.0, 0.7483, 1.425], ["S", 0.5, 0.2517, 1.425]], "relaxed_in": "r²SCAN+rVV10"}, "bulk_crystal": {"cell": {"a": 5.528, "b": 16.52, "c": 5.466}, "sites": [["Li", "4a", 0, 0, 0.25], ["Tl", "8j", 0.2461, 0.3291, 0], ["Cu", "4b", 0.5, 0, 0.25], ["S", "8j", 0.2474, 0.5849, 0]], "relaxed_in": "r²SCAN+rVV10", "starting_structure": "a calculated one from the Alexandria database"}}, "ground_state": {"method": "r²SCAN+rVV10", "program": "dft", "energy_above_hull_meV_per_atom": 21, "magnetic_order": "none"}, "notes_on_the_results": {"notes": ["The layer's gap comes out indirect, with its valence top at a point near k = (0.42, 0.39) and its conduction bottom at Γ, but by under 0.1 eV, too little for the method to settle.", "In HSE06, by the DFT code, at the same positions and without spin–orbit coupling, the layer's gap is 1.77 eV, direct or nearly so. The crystal's gap in HSE06 is 0.97 eV.", "In the DFT code's r²SCAN+rVV10, the layer's gap is 1.25 eV with spin–orbit coupling and 1.29 eV without.", "The shortest contact between the crystal's layers is Tl–Tl, which may be partly a chemical bond, unlike those in the van der Waals crystals of our tests."]}, "run_times": {"this_property": ["r²SCAN+rVV10 single point, 6 runs (12 atoms): from 15 s (12 k-points, cell with vacuum) to 39 s (180 k-points) on 4 vCPUs (Intel Xeon), summing to 2.6 min.", "r²SCAN+rVV10 single point, 2 runs (12 atoms, 180 k-points): 17 s each on 16 vCPUs (Intel Xeon).", "r²SCAN+rVV10 relaxation in a fixed cell, 4 runs (12 atoms, 36 k-points, cell with vacuum): from 11 s (3 steps) to 17 s (4 steps) on 16 vCPUs (Intel Xeon), summing to 52 s.", "r²SCAN+rVV10 single point with band energies, 6 runs (12 atoms): from 7 s (25 k-points, bands at 43 k-points, cell with vacuum) to 13 s (18 k-points, bands at 20 k-points) on 16 vCPUs, summing to 61 s.", "HSE06 single point with band energies (12 atoms, 30 k-points, bands at 3 k-points): 43 s on 32 vCPUs (Intel Xeon).", "HSE06 single point with band energies (12 atoms, 64 k-points, bands at 3 k-points): 20 s on 16 vCPUs (AMD EPYC).", "HSE06 single point (12 atoms, 64 k-points): 45 s on 16 vCPUs (Intel Xeon).", "r²SCAN+rVV10+SOC single point with band energies (12 atoms, 12 k-points, bands at 14 k-points, cell with vacuum): 21 s on 16 vCPUs (Intel Xeon).", "Together these used 96 vCPU-minutes."]}}